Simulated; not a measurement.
{"series": "Clean interfaces of Ti₃AlC(001), by the oxide", "what_changes": "the oxide", "about": "These values are gathered from the members' own records, and the series may have further members that aren't given here. A pair of members is compared in the methods that have both. The methods disagree on it if two put it in opposite orders, each by more than any stated margin, and it's otherwise too close to tell if one is within that margin. Signs are counted likewise. A percentage is null where the mean size is within the margin. Agreement between methods doesn't show that they're right.", "quantities": [{"quantity": "the barrier for electrons, in eV", "methods_and_checks": [{"for": ["amorphous HfO₂ between Ti₃AlC(001) electrodes, interface 1", "amorphous HfO₂ between Ti₃AlC(001) electrodes, interface 2"], "about": "Plane-wave PAW DFT, with waves that fade out about a cutoff of 510 eV and end at 561, a shifted 2×2×1 k-mesh and 0.2 eV of Gaussian smearing, extrapolated to none. The meta-GGA r²SCAN relaxed all the atoms. The screened hybrid HSE06, the meta-GGA LAK and the GGA PBEsol are single points on its structures. Each functional's last run had a search for lower electronic states, and a free spin unless a note says otherwise. A hybrid gives the oxide the widest gap of these, and is the least suited to the metal. The oxide's band edges are its bulk's in the same functional, lined up by the potential at its inner atoms. A glass's lie in the tails of its bands. A barrier comes from a straight line through the oxide's inner potentials, extended towards the metal, though in a glass they can bend. Against 10 measured barriers for electrons, in stacks with stoichiometric interfaces, HSE06 was 1.34 eV off on average (42% of their size), mostly too low. That failed our check, as it did no better between like cases than predicting no change. Against 8 measured barriers for electrons, in stacks with oxidised interfaces, HSE06 was 0.80 eV off on average (25% of their size), mostly too low. That failed our check, as it did no better between like cases than predicting no change. A defect's shift of the barrier had the measured sign in 9 of 9 cases in HSE06, as a median over sites, though 7 of those medians were under 0.1 eV. No formation energy or size of a shift was checked."}, {"for": ["monoclinic HfO₂(001) between Ti₃AlC(001) electrodes, interface 1", "monoclinic HfO₂(001) between Ti₃AlC(001) electrodes, interface 2"], "about": "Plane-wave PAW DFT, with waves that fade out about a cutoff of 510 eV and end at 561, a shifted 2×2×1 k-mesh and 0.2 eV of Gaussian smearing, extrapolated to none. The meta-GGA r²SCAN relaxed all the atoms. The screened hybrid HSE06, the meta-GGA LAK and the GGA PBEsol are single points on its structures. Each functional's last run had a search for lower electronic states, and a free spin unless a note says otherwise. A hybrid gives the oxide the widest gap of these, and is the least suited to the metal. The oxide's band edges are its bulk's in the same functional, lined up by the potential at its inner atoms. Against 10 measured barriers for electrons, in stacks with stoichiometric interfaces, HSE06 was 1.34 eV off on average (42% of their size), mostly too low. That failed our check, as it did no better between like cases than predicting no change. Against 8 measured barriers for electrons, in stacks with oxidised interfaces, HSE06 was 0.80 eV off on average (25% of their size), mostly too low. That failed our check, as it did no better between like cases than predicting no change. A defect's shift of the barrier had the measured sign in 9 of 9 cases in HSE06, as a median over sites, though 7 of those medians were under 0.1 eV. No formation energy or size of a shift was checked."}], "members": [{"member": "amorphous HfO₂ between Ti₃AlC(001) electrodes, interface 1", "note": "In r²SCAN and PBEsol the oxide's inner atoms hold a little charge at the Fermi level, in the tails of the electrode's states or in states of their own. With a free spin HSE06 makes a false magnet of this electrode (0.10 μB on its average atom), so its values here have no spin.", "HSE06": 1.19, "LAK": 0.94, "r²SCAN": 0.91, "PBEsol": 0.75}, {"member": "amorphous HfO₂ between Ti₃AlC(001) electrodes, interface 2", "note": "In r²SCAN and PBEsol the oxide's inner atoms hold a little charge at the Fermi level, in the tails of the electrode's states or in states of their own. With a free spin HSE06 makes a false magnet of this electrode (0.10 μB on its average atom), so its values here have no spin.", "HSE06": 0.87, "LAK": 0.63, "r²SCAN": 0.61, "PBEsol": 0.49}, {"member": "monoclinic HfO₂(001) between Ti₃AlC(001) electrodes, interface 1", "note": "In PBEsol the oxide's inner atoms hold a little charge at the Fermi level, in the tails of the electrode's states or in states of their own. With a free spin HSE06 makes a false magnet of this electrode (0.12 μB on its average atom), so its values here have no spin.", "HSE06": 0.85, "LAK": 0.69, "r²SCAN": 0.57, "PBEsol": 0.41}, {"member": "monoclinic HfO₂(001) between Ti₃AlC(001) electrodes, interface 2", "note": "In PBEsol the oxide's inner atoms hold a little charge at the Fermi level, in the tails of the electrode's states or in states of their own. With a free spin HSE06 makes a false magnet of this electrode (0.12 μB on its average atom), so its values here have no spin.", "HSE06": 0.86, "LAK": 0.7, "r²SCAN": 0.58, "PBEsol": 0.41}], "agreement": {"margin": 0.05, "all methods": {"on_each_member's_sign": {"agree": 4, "disagree": 0}, "on_each_pair's_order": {"agree": 3, "disagree": 2, "too_close_to_tell": 1}}, "LAK against HSE06": {"on_each_member's_sign": {"agree": 4, "disagree": 0}, "on_each_pair's_order": {"agree": 3, "disagree": 0, "too_close_to_tell": 3}, "mean_difference": -0.203, "mean_absolute_difference_as_percent_of_the_mean_size": 21.5, "mean_absolute_difference_in_changes_between_members_as_percent_of_their_mean_size": 34.0}, "r²SCAN against HSE06": {"on_each_member's_sign": {"agree": 4, "disagree": 0}, "on_each_pair's_order": {"agree": 3, "disagree": 0, "too_close_to_tell": 3}, "mean_difference": -0.275, "mean_absolute_difference_as_percent_of_the_mean_size": 29.2, "mean_absolute_difference_in_changes_between_members_as_percent_of_their_mean_size": 5.8}, "PBEsol against HSE06": {"on_each_member's_sign": {"agree": 4, "disagree": 0}, "on_each_pair's_order": {"agree": 3, "disagree": 0, "too_close_to_tell": 3}, "mean_difference": -0.427, "mean_absolute_difference_as_percent_of_the_mean_size": 45.4, "mean_absolute_difference_in_changes_between_members_as_percent_of_their_mean_size": 20.4}}}, {"quantity": "the barrier for holes, in eV", "methods_and_checks": [{"for": ["amorphous HfO₂ between Ti₃AlC(001) electrodes, interface 1", "amorphous HfO₂ between Ti₃AlC(001) electrodes, interface 2"], "about": "Plane-wave PAW DFT, with waves that fade out about a cutoff of 510 eV and end at 561, a shifted 2×2×1 k-mesh and 0.2 eV of Gaussian smearing, extrapolated to none. The meta-GGA r²SCAN relaxed all the atoms. The screened hybrid HSE06, the meta-GGA LAK and the GGA PBEsol are single points on its structures. Each functional's last run had a search for lower electronic states, and a free spin unless a note says otherwise. A hybrid gives the oxide the widest gap of these, and is the least suited to the metal. The oxide's band edges are its bulk's in the same functional, lined up by the potential at its inner atoms. A glass's lie in the tails of its bands. A barrier comes from a straight line through the oxide's inner potentials, extended towards the metal, though in a glass they can bend. Against 10 measured barriers for electrons, in stacks with stoichiometric interfaces, HSE06 was 1.34 eV off on average (42% of their size), mostly too low. That failed our check, as it did no better between like cases than predicting no change. Against 8 measured barriers for electrons, in stacks with oxidised interfaces, HSE06 was 0.80 eV off on average (25% of their size), mostly too low. That failed our check, as it did no better between like cases than predicting no change. A defect's shift of the barrier had the measured sign in 9 of 9 cases in HSE06, as a median over sites, though 7 of those medians were under 0.1 eV. No formation energy or size of a shift was checked."}, {"for": ["monoclinic HfO₂(001) between Ti₃AlC(001) electrodes, interface 1", "monoclinic HfO₂(001) between Ti₃AlC(001) electrodes, interface 2"], "about": "Plane-wave PAW DFT, with waves that fade out about a cutoff of 510 eV and end at 561, a shifted 2×2×1 k-mesh and 0.2 eV of Gaussian smearing, extrapolated to none. The meta-GGA r²SCAN relaxed all the atoms. The screened hybrid HSE06, the meta-GGA LAK and the GGA PBEsol are single points on its structures. Each functional's last run had a search for lower electronic states, and a free spin unless a note says otherwise. A hybrid gives the oxide the widest gap of these, and is the least suited to the metal. The oxide's band edges are its bulk's in the same functional, lined up by the potential at its inner atoms. Against 10 measured barriers for electrons, in stacks with stoichiometric interfaces, HSE06 was 1.34 eV off on average (42% of their size), mostly too low. That failed our check, as it did no better between like cases than predicting no change. Against 8 measured barriers for electrons, in stacks with oxidised interfaces, HSE06 was 0.80 eV off on average (25% of their size), mostly too low. That failed our check, as it did no better between like cases than predicting no change. A defect's shift of the barrier had the measured sign in 9 of 9 cases in HSE06, as a median over sites, though 7 of those medians were under 0.1 eV. No formation energy or size of a shift was checked."}], "members": [{"member": "amorphous HfO₂ between Ti₃AlC(001) electrodes, interface 1", "note": "In r²SCAN and PBEsol the oxide's inner atoms hold a little charge at the Fermi level, in the tails of the electrode's states or in states of their own. With a free spin HSE06 makes a false magnet of this electrode (0.10 μB on its average atom), so its values here have no spin.", "HSE06": 4.36, "LAK": 3.65, "r²SCAN": 3.54, "PBEsol": 3.14}, {"member": "amorphous HfO₂ between Ti₃AlC(001) electrodes, interface 2", "note": "In r²SCAN and PBEsol the oxide's inner atoms hold a little charge at the Fermi level, in the tails of the electrode's states or in states of their own. With a free spin HSE06 makes a false magnet of this electrode (0.10 μB on its average atom), so its values here have no spin.", "HSE06": 4.69, "LAK": 3.95, "r²SCAN": 3.84, "PBEsol": 3.4}, {"member": "monoclinic HfO₂(001) between Ti₃AlC(001) electrodes, interface 1", "note": "In PBEsol the oxide's inner atoms hold a little charge at the Fermi level, in the tails of the electrode's states or in states of their own. With a free spin HSE06 makes a false magnet of this electrode (0.12 μB on its average atom), so its values here have no spin.", "HSE06": 4.83, "LAK": 4.11, "r²SCAN": 4.02, "PBEsol": 3.56}, {"member": "monoclinic HfO₂(001) between Ti₃AlC(001) electrodes, interface 2", "note": "In PBEsol the oxide's inner atoms hold a little charge at the Fermi level, in the tails of the electrode's states or in states of their own. With a free spin HSE06 makes a false magnet of this electrode (0.12 μB on its average atom), so its values here have no spin.", "HSE06": 4.82, "LAK": 4.1, "r²SCAN": 4.01, "PBEsol": 3.57}], "agreement": {"margin": 0.05, "all methods": {"on_each_member's_sign": {"agree": 4, "disagree": 0}, "on_each_pair's_order": {"agree": 5, "disagree": 0, "too_close_to_tell": 1}}, "LAK against HSE06": {"on_each_member's_sign": {"agree": 4, "disagree": 0}, "on_each_pair's_order": {"agree": 5, "disagree": 0, "too_close_to_tell": 1}, "mean_difference": -0.723, "mean_absolute_difference_as_percent_of_the_mean_size": 15.5, "mean_absolute_difference_in_changes_between_members_as_percent_of_their_mean_size": 5.8}, "r²SCAN against HSE06": {"on_each_member's_sign": {"agree": 4, "disagree": 0}, "on_each_pair's_order": {"agree": 5, "disagree": 0, "too_close_to_tell": 1}, "mean_difference": -0.823, "mean_absolute_difference_as_percent_of_the_mean_size": 17.6, "mean_absolute_difference_in_changes_between_members_as_percent_of_their_mean_size": 8.4}, "PBEsol against HSE06": {"on_each_member's_sign": {"agree": 4, "disagree": 0}, "on_each_pair's_order": {"agree": 5, "disagree": 0, "too_close_to_tell": 1}, "mean_difference": -1.26, "mean_absolute_difference_as_percent_of_the_mean_size": 26.9, "mean_absolute_difference_in_changes_between_members_as_percent_of_their_mean_size": 14.9}}}]}